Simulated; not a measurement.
{"formula": "BaMgAu4Sn2", "space_group": "R-3m", "property": "Mössbauer parameters", "of": {"nucleus": "119Sn"}, "method": {"name": "r²SCAN", "program": "dft", "known_error": "In our tests its isomer shifts missed 27 measured ones by 0.12 mm/s on average, and its splittings were typically a quarter off, and too large for tin(II)."}, "notes": ["The parameters are for atoms at rest. Velocities are for the γ ray of 23.87 keV. The splitting has the sign of eQVzz, for the excited level's tabulated quadrupole moment Q of −132 mb (Stone, IAEA, INDC(NDS)-0833, 2021).", "The isomer shift is against CaSnO₃ or SnO₂, from the density at the nucleus by a straight line that is fitted to the measured shifts of 27 sites. How well it ranks similar crystals hasn't been tested.", "Spin–orbit coupling is left out, which can move the gradients at and beside Au and Sn. In our tests it moved some heavy elements' by next to nothing, and Bi's in Bi₂Se₃ by over half."], "values": {"sites": {"Sn": {"isomer_shift_mm_per_s": 2.14, "quadrupole_splitting_mm_per_s": 0.04, "Vzz_1e21_V_per_m2": -0.45, "asymmetry": 0, "Vzz_axis": "along c (towards a neighbouring Au)"}}}, "structure": {"cell": {"a": 4.737, "c": 29.082}, "sites": [["Ba", "3a", 0, 0, 0], ["Mg", "3b", 0, 0, 0.5], ["Au", "6c", 0, 0, 0.1449], ["Au", "6c", 0, 0, 0.4046], ["Sn", "6c", 0, 0, 0.2425]], "relaxed_in": "r²SCAN", "starting_structure": "a calculated one from the Alexandria database"}, "ground_state": {"method": "r²SCAN", "program": "dft", "energy_above_hull_meV_per_atom": 84, "magnetic_order": "none"}, "notes_on_the_results": {"notes": ["At Sn, a coarser mesh of k-points changes the quadrupole splitting by 0.01 mm/s.", "By Löwdin's projections, Sn's valence shell holds 1.61 s and 3.08 p electrons, of which the p orbital along the axis of Vzz holds 1.04 electrons, and the two across it 1.02 each on average. These counts move charge from anions to cations, so they compare only between sites with like neighbours, and to about 0.03 electron. In our tests an imbalance of under 0.2 electron followed the gradient poorly. In a few test crystals an s electron was worth about +3.6 mm/s of shift, and a p electron −0.4."]}, "run_times": {"this_property": ["r²SCAN single point with electric field gradients, 2 runs (8 atoms): 13 s (1,323 k-points) and 15 s (2,700 k-points) on 16 vCPUs.", "r²SCAN single point (8 atoms, 578 k-points): 27 s on 4 vCPUs (AMD EPYC).", "Together these used 9.3 vCPU-minutes."]}}